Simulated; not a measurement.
{"formula": "RbPbPS4", "space_group": "P2_12_12_1", "property": "refractive index and optical absorption", "method": {"name": "r²SCAN with spin–orbit coupling, by independent particles, with the shift that would give HSE06's gap without the coupling, and without excitons, local fields or phonons", "program": "dft", "known_error": "In our tests it missed 15 measured gaps of compounds of Tl, Pb or Bi by 0.4 eV on average, mostly too low, and eight refractive indices were 4% too high."}, "notes": ["Each transition is smeared by 0.1 eV, which limits how well an onset is placed.", "Local fields, which are strong in a molecule or a molecular ion, would lower the index most along its bonds, and can halve the birefringence.", "The remaining notes are on the crystal's structure and ground state.", "The gap in r²SCAN+rVV10 is typically 20 to 30% too narrow, by our tests.", "With spin–orbit coupling a gap in r²SCAN+rVV10 is usually too narrow, so it needn't be nearer the real one than the gap without."], "structure": {"cell": {"a": 6.435, "b": 6.712, "c": 17.191}, "sites": [["Rb", "4a", 0.0114, 0.0045, 0.0423], ["Pb", "4a", 0.2117, 0.5262, 0.7302], ["P", "4a", 0.2191, 0.0114, 0.3476], ["S", "4a", 0.0438, 0.5062, 0.0866], ["S", "4a", 0.098, 0.7502, 0.8745], ["S", "4a", 0.1114, 0.2411, 0.8675], ["S", "4a", 0.1511, 0.0336, 0.2304]], "relaxed_in": "r²SCAN+rVV10", "starting_structure": "a measured one from the Crystallography Open Database"}, "values": {"refractive_index_at_long_wavelengths": 2.34, "electronic_permittivity": 5.47, "refractive_index_at_589_nm": 2.49, "refractive_index_at_589_nm_by_polarisation": {"along a": 2.56, "along b": 2.49, "along c": 2.41}, "birefringence_at_long_wavelengths": 0.099, "birefringence_at_589_nm": 0.15, "abbe_number": 11, "onset_of_direct_absorption_at_1_per_μm_eV": 3.02, "onset_above_band_gap_eV": 0.13, "onset_of_direct_absorption_at_10_per_μm_eV": 3.37, "direct_absorption_at_589_nm_per_μm": 0, "efficiency_of_an_ideal_solar_cell_0.5_μm_thick_by_direct_absorption_percent": 3.9}, "ground_state": {"method": "r²SCAN+rVV10", "program": "dft", "energy_above_hull_meV_per_atom": 0, "magnetic_order": "none"}, "notes_on_the_results": {"notes": ["Every transition is moved up by 0.56 eV, which without the coupling would make the least direct gap 3.32 eV, as in HSE06. The coupling narrows r²SCAN's least direct gap by 0.30 eV, to 2.46 eV, which the shift makes 3.02 eV. It narrows r²SCAN's band gap by 0.31 eV, and the same change turns the 3.21 eV in HSE06 into 2.89 eV.", "Some polarisation reaches 1 per μm at 3.02 eV, and at 3.12 eV all of them do, a spread of 0.10 eV. By axis, it is first reached at 3.02 eV along a, 3.03 eV along b and 3.12 eV along c.", "Up to 10 eV, the mean ε₂, smoothed, has a peak of 7.3 at 5.6 eV.", "Sunlight (AM1.5G) offers 2.5 mA/cm² above the band gap of 2.89 eV, of which a film 500 nm thick on a mirror, with no reflection at its front, absorbs 1.6 by direct transitions. With only the radiative loss of a perfect absorber with that gap, a film's efficiency would be 3.9%.", "Without the coupling, by the same functional and shift, absorption would reach 1 per μm at 3.37 eV, which is 0.16 eV above its band gap of 3.21 eV; the spread between polarisations would be 0.46 eV; the index at 589 nm would be 2.42; the Abbe number would be 14.2; a film's efficiency would be 1.8%."]}, "run_times": {"this_property": ["r²SCAN single point (28 atoms, 18 k-points): 22 s on 4 vCPUs (AMD EPYC).", "r²SCAN single point (28 atoms, 60 k-points): 22 s on 16 vCPUs (AMD EPYC).", "r²SCAN single point with band energies, 3 runs (28 atoms, 18 k-points): from 20 s (bands at 10 k-points) to 28 s (bands at 37 k-points) on 16 vCPUs (AMD EPYC), summing to 73 s.", "HSE06 single point with band energies (28 atoms, 18 k-points, bands at 7 k-points): 72 s on 32 vCPUs (AMD EPYC).", "r²SCAN+SOC single point with band energies (28 atoms, 18 k-points, with a search for the band edges over many further k-points): 53 s on 16 vCPUs (AMD EPYC).", "r²SCAN+SOC single point with independent-particle optics (28 atoms, 18 k-points, 486-point k-mesh for the optics, 266 empty bands): 62 min on 32 vCPUs (AMD EPYC).", "r²SCAN single point with independent-particle optics (28 atoms, 18 k-points, 486-point k-mesh for the optics, 133 empty bands): 11 min on 16 vCPUs (AMD EPYC).", "r²SCAN single point with independent-particle optics (28 atoms, 36 k-points, 133 empty bands): 25 min on 4 vCPUs (AMD EPYC).", "Together these used 39 vCPU-hours."]}}